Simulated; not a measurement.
{"formula": "Tl2Bi2SnO6", "space_group": "P-3", "property": "relaxed structure and formation energy", "method": {"name": "r²SCAN+rVV10", "program": "dft", "known_error": "On layered crystals in our tests, it missed measured formation enthalpies by 0.08 eV per atom and volumes by 1.9% on average. Its competing phases and elements may have used any of our builds. Put on one zero, their energies agreed within 0.13 meV per atom in nine of ten, but about one magnetic run in fifty ended in another state."}, "notes": ["A learned potential took the relaxation's first steps, and DFT finished it. No distortion of lower symmetry was looked for, except any that an order of spins or orbitals brings, so the crystal may be unstable against one.", "The values with spin–orbit coupling rest on a further run, with no atom moved. All the others leave it out. In our tests on four compounds of Pb, formation energies lay 0.12 eV per atom below measured enthalpies on average without the coupling, and 0.03 below with it.", "The hull is built from a list of measured and predicted phases of these elements, in the same method. Most of those were relaxed by a learned potential and then loosely by DFT, which in a few left the potential's cell as it was.", "Without spin–orbit coupling, which lowers free atoms of Tl, Pb, Bi and Po, the cohesive energy is too high.", "Our list of phases has no other structure of this formula, so none was compared.", "The gap in r²SCAN+rVV10 is typically 20 to 30% too narrow, by our tests.", "With spin–orbit coupling a gap in r²SCAN+rVV10 is usually too narrow, so it needn't be nearer the real one than the gap without."], "structure": {"cell": {"a": 5.812, "c": 7.132}, "sites": [["Tl", "2d", "1/3", "2/3", 0.3993], ["Bi", "2d", "1/3", "2/3", 0.924], ["Sn", "1a", 0, 0, 0], ["O", "6g", 0.0973, 0.3507, 0.1422]], "relaxed_in": "r²SCAN+rVV10", "before_relaxation": {"source": "a calculated one, made by putting other elements into a structure from the Materials Project or the Crystallography Open Database and relaxing it with the learned potential PET-OMat", "space_group": "P-3", "cell": {"a": 5.911, "c": 7.564}, "sites": [["Tl", "2d", "1/3", "2/3", 0.384], ["Bi", "2d", "1/3", "2/3", 0.9301], ["Sn", "1a", 0, 0, 0], ["O", "6g", 0.0906, 0.3497, 0.1361]]}}, "values": {"formation_energy_eV_per_atom": -1.279, "energy_above_hull_meV_per_atom": 73, "cohesive_energy_eV_per_atom": 4.04, "band_gap_eV": 1.75, "gap_is_direct": false, "least_direct_gap_eV": 2.47, "density_g_per_cm3": 8.29, "volume_Å3_per_atom": 18.97, "magnetic_order": "none", "formation_energy_with_spin_orbit_eV_per_atom": -1.173, "band_gap_with_spin_orbit_eV": 1.64, "least_direct_gap_with_spin_orbit_eV": 2.38, "dimensions_of_bonding": 2, "is_polar": false, "nearest_neighbours_Å": {"Sn–O": 2.09, "Bi–O": 2.27, "Tl–O": 2.47}, "neighbours": {"Tl": "3 O at 2.47 Å [distorted TlO₃ trigonal pyramid]", "Bi": "6 O (3 at 2.27 and 3 at 2.50 Å)", "Sn": "6 O at 2.09 Å [SnO₆ octahedron, angles 82 to 98°]", "O": "1 Sn at 2.09 Å, 2 Bi at 2.27 and 2.50 Å and 1 Tl at 2.47 Å"}, "shortest_distances_of_other_pairs_Å": {"Tl–Bi": 3.39, "Bi–Sn": 3.4, "Bi–Bi": 3.53, "Tl–Tl": 3.65}, "lowest_mixture_of_other_formulas": [{"formula": "TlBiO2", "space_group": "I-4", "share_of_atoms": 0.485, "formation_energy_eV_per_atom": -1.11, "structure_is_from": "our own calculations"}, {"formula": "Bi2Sn2O7", "space_group": "Cc", "share_of_atoms": 0.333, "formation_energy_eV_per_atom": -1.709, "structure_is_from": "OQMD"}, {"formula": "Tl2SnO3", "space_group": "Pnma", "share_of_atoms": 0.182, "formation_energy_eV_per_atom": -1.346, "structure_is_from": "the Materials Project"}], "energy_above_that_mixture_meV_per_atom": 73}, "notes_on_the_results": {"notes": ["Through its 3 O, Tl shares a face with 1 Bi, and corners with 3 Bi and 3 Sn. Through its 6 O, Bi shares a face with 1 Tl, edges with 3 Bi and 3 Sn, and corners with 3 Tl. Through its 6 O, Sn shares edges with 6 Bi, and corners with 6 Tl.", "The strongest bonds, judged by their lengths, form layers, and the shortest contact between those is Tl–Tl at 3.65 Å.", "The formation energy is relative to hcp Tl, rhombohedral Bi, grey Sn and O₂ molecules.", "No moments survive from a start with parallel spins.", "The band gap is indirect, from Γ to a point near k = (0.33, 0.33, 0.02). The least direct gap lies at a point near k = (0.31, 0.32, 0.05). Here k is in the reciprocal axes of the conventional cell."]}, "run_times": {"relaxation_and_ground_state": ["The learned potential PET-MAD, first guess at the structure, which DFT may not use (11 atoms): 8 s on 4 vCPUs (AMD EPYC).", "r²SCAN+rVV10 single point, 2 runs (11 atoms): 7 s (36 k-points) and 8 s (4×4×4 k-mesh, spin-polarised) on 4 vCPUs.", "r²SCAN+rVV10 relaxation (11 atoms, 4×4×4 k-mesh, 8 steps): 27 s on 4 vCPUs (Intel Xeon 6975P-C).", "r²SCAN+rVV10 relaxation (11 atoms, 192 k-points, 2 steps): 4 s on 16 vCPUs (AMD EPYC).", "r²SCAN+rVV10 single point with band energies, 3 runs (11 atoms, 4×4×4 k-mesh): from 11 s (bands at 75 k-points) to 19 s (bands at 46 k-points) on 4 vCPUs, summing to 43 s.", "r²SCAN+rVV10+SOC single point with band energies, 2 runs (11 atoms, 36 k-points): 12 s (bands at 12 k-points) and 23 s (with a search for the band edges over many further k-points) on 4 vCPUs (AMD EPYC).", "Together these used 9.6 vCPU-minutes."]}}